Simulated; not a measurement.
{"formula": "MgZr2In5", "space_group": "Pbam", "property": "orbital make-up of the electronic states", "method": {"name": "r²SCAN, with Löwdin's projections of the states", "program": "our DFT code", "known_error": "In our tests on 61 crystals, our DFT code and VASP agreed within 0.05 eV on a centre and 1 point on a share nine times in ten, but another choice of orbitals often changes a share by 10 to 60% of itself, and typically moves a centre by 0.1 eV, or by 0.3 for an early metal's d and 0.7 for a metal's p."}, "notes": ["Our DFT code projects the states on free atoms' orbitals, made orthogonal by Löwdin's method, and our own script averages over energy, so counts and shares are approximate.", "A shell's centre is the mean energy of the middle 80% of its filled states, over all its element's atoms, and its marks are the means around their 10% and 90% points. Its count includes its share of the bonds, so a formally empty shell has one too.", "Energies are from the Fermi level, and states are counted down to −17 eV. A shell may have gaps between its marks, so its centre is a mean and needn't be a level. Weight in a distant band can pull a mark far out, and the centre too.", "Densities of states are of both spins, and are converged to about 5%, except beside narrow peaks and in dips. Those at the Fermi level are averaged over about 0.1 eV, so beside a steep edge they take in its tail.", "The rest of the states lies in shells that aren't named, such as most elements' outer s, or in no orbital, as between the atoms. Most metals' empty p shells aren't projected on, so their neighbours' counts and shares take in part of that weight.", "These states are calculated without spin–orbit coupling, which would split In 5p."], "values": {"filled_shells": {"Zr 4d": {"electrons_per_atom": 3.4, "centre_eV": -2.22, "lower_mark_eV": -5.5, "upper_mark_eV": -0.6}, "In 5s": {"electrons_per_atom": 1.1, "centre_eV": -6.31, "lower_mark_eV": -9.2, "upper_mark_eV": -2.7}, "In 5p": {"electrons_per_atom": 2.2, "centre_eV": -3.69, "lower_mark_eV": -7.8, "upper_mark_eV": -1.3}}, "states_at_the_fermi_level_per_eV_per_atom": 0.34, "mean_states_per_eV_per_atom_in_ranges_from_the_fermi_level": {"−1.5 to 0 eV": 0.32, "−0.3 to 0 eV": 0.27, "0 to 0.3 eV": 0.45, "0 to 1.5 eV": 0.76}, "shares_at_the_fermi_level_percent": {"Zr 4d": 45, "In 5p": 31, "In 5s": 15, "the rest": 9}, "states_at_the_fermi_level_per_eV_per_atom_of_its_element": {"Zr 4d": 0.61, "In 5s": 0.081, "In 5p": 0.17}}, "structure": {"cell": {"a": 6.266, "b": 12.534, "c": 4.447}, "sites": [["Mg", "2a", 0, 0, 0], ["Zr", "4h", 0.2345, 0.3699, 0.5], ["In", "2c", 0, 0.5, 0], ["In", "4g", 0.0093, 0.7543, 0], ["In", "4h", 0.235, 0.1186, 0.5]], "relaxed_in": "r²SCAN", "starting_structure": "a calculated one from the Alexandria database"}, "ground_state": {"method": "r²SCAN", "program": "our DFT code", "energy_above_hull_meV_per_atom": 10, "magnetic_order": "none"}, "notes_on_the_results": {"notes": ["Within 1.5 eV of the Fermi level the density of states, per eV and atom and averaged over about 0.1 eV, is highest (1.20) at +1.35 eV. Within 1.5 eV of the Fermi level it is lowest (0.27) at −0.15 eV."]}, "run_times": {"this_property": ["Our DFT code, r²SCAN single point with density of states (16 atoms, 144 k-points, 990-point k-mesh for the density of states): 52 s on 16 vCPUs (AMD EPYC)."]}}